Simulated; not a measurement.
{"formula": "AgTaO3", "space_group": "R3c", "property": "the gap in a hybrid that is tuned to an exact condition in this crystal", "method": {"name": "an optimally tuned hybrid, starting from the crystal as relaxed in r²SCAN", "program": "Our DFT code; Quantum ESPRESSO 7.5 and the patched development version 8.0dev_s227 for the tuning; Wannier90 4.0.3", "run_in": "an optimally tuned hybrid with spin–orbit coupling", "in_general": "It is a PBE-based variant of Wing et al.'s hybrid (arXiv:2012.03278). Exact exchange has a share 1/ε∞ at long range. At short range it is tuned until removing an electron from a valence Wannier function costs its level's depth. Elements beyond Ni bring spin–orbit coupling. On 16 simple solids' measured cells, ours missed measured gaps by 0.13 eV on average, 0.4 at worst, allowing for omitted zero-point motion. Quantum ESPRESSO gives the energies, Wannier90 the function, pydefect the images' term and our DFT code the bands. Our own scripts find the share and the function's level and spread, and take spin–orbit coupling and off-mesh edges from a simpler hybrid.", "caveats": ["With r²SCAN's permittivity in place of a hybrid's, this version's gaps lay 0.1 eV under the published method's on average in 16 solids, and 0.3 eV under at most."]}, "notes": ["The crystal as relaxed in r²SCAN was calculated, with no atom moved, in a hybrid based on PBE whose share of exact exchange changes smoothly with the distance between electrons, from one value to another, and is half-way at 1.3 Å. That distance, set by a range parameter of 0.2 per bohr, is held fixed. Quantum ESPRESSO and Wannier90 tuned the share, and our DFT code gave the bands.", "None of the solids behind this hybrid's stated error has an element beyond Ba, so its error here may be larger."], "caution": "Some of these results are doubtful; see the notes after them.", "values": {"band_gap_by_the_optimally_tuned_hybrid_in_eV": 4.63, "excess_of_the_least_direct_gap_over_the_band_gap_by_the_optimally_tuned_hybrid_in_eV": 0.03, "tuned_share_of_exact_exchange_at_short_range_in_%": 42.8, "spread_of_the_Wannier_function_that_it's_tuned_on_in_Å²": 0.71}, "structure": {"cell": {"a": 5.522, "c": 13.766}, "sites": [["Ag", "6a", 0, 0, 0], ["Ta", "6a", 0, 0, 0.2511], ["O", "18b", -0.0006, 0.4417, 0.4982]], "relaxed_in": "r²SCAN", "starting_structure": "a measured one from the Crystallography Open Database"}, "notes_on_the_results": {"notes": ["At long range the share is 16.9%, the inverse of the electronic permittivity, which by perturbation theory in r²SCAN is 5.91, the mean of the principal values 5.89, 5.92 and 5.92.", "The share at short range was tuned on a Wannier function of the topmost isolated valence bands (14 per formula unit). Of the functions nearest to Ag, which make up 44% of the levels near the valence top, it had the highest mean level in a first trial. Its centre is at Ag, and its spread is 0.71 Å². The functions nearest to O make up 56%, and tuning on one of them could move the gap by a few tenths of an eV or more.", "In exact theory, taking an electron out of the highest filled level costs just that level's depth. A solid's bands are too spread out to show whether a hybrid obeys this, so it is asked of the function. In a cell of 60 atoms, with 0.39 eV added for the hole's periodic images, taking the electron out cost 0.78 eV more than the depth at a share of 27%, and 0.04 eV more than the depth at a share of 42%. A straight line through those gives the tuned share, 42.8%. An error of a tenth in the images' term would move that by 0.8 points.", "Band gap in the tuned hybrid, with spin–orbit coupling: 4.63 eV, indirect, from a point near k = (0.52, 0, 0.02) to the zone-boundary point k = (0, 0.5, 1). The least direct gap is 4.66 eV, at the zone-boundary point k = (0, 0.5, 1). Without the coupling the band gap is 4.67 eV. Here k is in the reciprocal axes of the conventional cell."]}, "run_times": {"this_calculation": ["Our DFT code, r²SCAN DFPT permittivity and Born charges with their ground state (10 atoms, 5×5×5 k-mesh, 5×5×5 k-mesh for the density and further k-points of its own for the field's response): 18 s on 16 vCPUs (Intel Xeon).", "pydefect, image-charge correction: 2 s on 4 vCPUs (AMD EPYC).", "Our DFT code, PBE-based global hybrid single point with band energies (10 atoms, 4×4×4 k-mesh, bands at 2 k-points): 13 s on 16 vCPUs (AMD EPYC).", "Our DFT code, range-separated hybrid single point (10 atoms, 4×4×4 k-mesh): 16 s on 16 vCPUs (AMD EPYC).", "Our DFT code, r²SCAN+SOC single point with band energies (10 atoms, 4×4×4 k-mesh, with a search for the band edges over many further k-points): 7 s on 16 vCPUs (AMD EPYC).", "Our DFT code, PBE-based global hybrid+SOC single point with band energies (10 atoms, 4×4×4 k-mesh, bands at 2 k-points): 2.3 min on 16 vCPUs (AMD EPYC)."]}}